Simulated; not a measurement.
{"formula": "CuWO4", "space_group": "P2_1/c", "property": "orbital make-up of the electronic states", "method": {"name": "r²SCAN+U (U = 3 eV on Cu and 3 eV on W), with Löwdin's projections of the states", "program": "our DFT code", "known_error": "In our tests on eleven compounds of Cr to Ni, VASP's U, which acts on other orbitals than our DFT code's, gave the d states 1 to 9 points more of the valence edge, in one made the lowest empty state another band's, and moved the d states' centre up by up to 0.4 eV and the anion's p down by up to 0.6 in the five where those were compared, while another choice of orbitals often changes a share by 10 to 60% of itself."}, "notes": ["Our DFT code projects the states on free atoms' orbitals, made orthogonal by Löwdin's method, and our own script averages over energy, so counts and shares are approximate.", "A shell's centre is the mean energy of the middle 80% of its filled states, over all its element's atoms, and its marks are the means around their 10% and 90% points. Its count includes its share of the bonds, so a formally empty shell has one too.", "What a shell has below the lowest energy that is counted, as in the 2s bands of N, O and F, is left out, so its count can be short.", "Energies are from the valence-band top, and states are counted down to −12 eV. A shell may have gaps between its marks, so its centre is a mean and needn't be a level. Weight in a distant band can pull a mark far out, and the centre too.", "The U lowers the filled states of the shell that it acts on and raises the empty ones, so these figures depend on its size.", "The shares of the highest filled and the lowest empty state are means over any states that are degenerate with them. Those within 0.3 eV can differ, since a flatter band nearby can outweigh that state.", "The rest of the states lies in shells that aren't named, such as most elements' outer s, or in no orbital, as between the atoms. Most metals' empty p shells aren't projected on, so their neighbours' counts and shares take in part of that weight.", "These states are calculated without spin–orbit coupling, which would split W 5d.", "The remaining notes are on the crystal's structure and ground state.", "In our tests on ten oxides and oxychlorides of divalent Cu, the gap in r²SCAN with a U missed measured ones by 0.4 eV on average, and was from 1.0 too narrow to 0.4 too wide.", "r²SCAN+U can choose the wrong magnetic order, or give one to a crystal that really has none."], "caution": "The crystal's structure or ground state is in some doubt; see the notes after the results.", "structure": {"cell": {"a": 5.396, "b": 4.64, "c": 5.604, "beta": 109.62}, "sites": [["Cu", "2a", 0, 0, 0], ["W", "2d", 0.5, 0, 0.5], ["O", "4e", 0.1904, 0.2016, 0.4142], ["O", "4e", 0.3566, 0.7107, 0.6821]], "relaxed_in": "r²SCAN+U (U = 3 eV on Cu and 3 eV on W)", "starting_structure": "a calculated one from the Open Quantum Materials Database"}, "values": {"filled_shells": {"Cu 3d": {"electrons_per_atom": 9.1, "centre_eV": -3.27, "lower_mark_eV": -5.4, "upper_mark_eV": -1.2}, "W 5d": {"electrons_per_atom": 3.0, "centre_eV": -4.54, "lower_mark_eV": -6.6, "upper_mark_eV": -1.6}, "O 2p": {"electrons_per_atom": 4.9, "centre_eV": -2.95, "lower_mark_eV": -6.0, "upper_mark_eV": -0.6}}, "shares_within_0.3_eV_of_the_valence_band_top_percent": {"O 2p": 69, "Cu 3d": 26, "W 5d": 2, "the rest": 3}, "shares_within_0.3_eV_of_the_conduction_band_bottom_percent": {"W 5d": 58, "Cu 3d": 22, "O 2p": 16, "the rest": 4}, "shares_of_the_highest_filled_state_percent": {"O 2p": 73, "Cu 3d": 24, "W 5d": 1, "the rest": 2}, "shares_of_the_lowest_empty_state_percent": {"W 5d": 87, "O 2p": 11, "the rest": 1}}, "ground_state": {"method": "r²SCAN+U", "program": "our DFT code", "energy_above_hull_meV_per_atom": 88, "magnetic_order": "antiferromagnetic"}, "notes_on_the_results": {"notes": ["The remaining notes are on the crystal's structure and ground state.", "The crystal lies 88 meV per atom above another structure of this formula, a measured one (COD 2101692) in space group P-1.", "The electrons with a U may settle in several states, and this is the lowest that a search found in this cell."]}, "run_times": {"this_property": ["Our DFT code, r²SCAN+U single point with density of states (24 atoms, 90 k-points, 720-point k-mesh for the density of states, spin-polarised): 1.8 min on 16 vCPUs (AMD EPYC)."]}}